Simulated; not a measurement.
{"formula": "Cs2LiGaAs2", "space_group": "Ibam", "property": "relaxed structure and formation energy", "method": {"name": "r²SCAN+rVV10", "program": "dft"}, "notes": ["A learned potential took the relaxation's first steps, and DFT finished it. No distortion of lower symmetry was looked for, except any that an order of spins or orbitals brings, so the crystal may be unstable against one.", "The hull is built from a list of measured and predicted phases of these elements, in the same method. Most of those were relaxed by a learned potential and then loosely by DFT, which in a few left the potential's cell as it was.", "Our list of phases has no other structure of this formula, so none was compared.", "The gap in r²SCAN+rVV10 is typically 20 to 30% too narrow, by our tests."], "values": {"formation_energy_eV_per_atom": -0.72, "energy_above_hull_meV_per_atom": 0, "cohesive_energy_eV_per_atom": 2.78, "band_gap_eV": 1.42, "gap_is_direct": false, "least_direct_gap_eV": 1.47, "density_g_per_cm3": 4.76, "volume_Å3_per_atom": 28.62, "magnetic_order": "none", "dimensions_of_bonding": 3, "is_polar": false, "nearest_neighbours_Å": {"Ga–As": 2.54, "Li–As": 2.76, "Cs–As": 3.53}, "neighbours": {"Cs": "5 As at 3.53 to 4.05 Å, 2 Li at 3.60 Å and 2 Ga at 3.72 Å [1 more As at 4.20 Å]", "Li": "4 As at 2.76 Å, 2 Li at 3.22 Å and 2 Ga at 3.24 Å [LiAs₄ tetrahedron, angles 98 to 122°]", "Ga": "4 As at 2.54 Å, 2 Ga at 3.22 Å and 2 Li at 3.24 Å [GaAs₄ tetrahedron, angles 101 to 117°]", "As": "2 Ga at 2.54 Å, 2 Li at 2.76 Å and 5 Cs at 3.53 to 4.05 Å"}, "lowest_mixture_of_other_formulas": [{"formula": "Cs2GaAs2", "space_group": "Pnma", "share_of_atoms": 0.463, "formation_energy_eV_per_atom": -0.662, "structure_is_by_analogy": true}, {"formula": "Cs3GaAs2", "space_group": "P2_1/c", "share_of_atoms": 0.278, "formation_energy_eV_per_atom": -0.654, "structure_is_from": "the Materials Project"}, {"formula": "Li3As", "space_group": "P6_3/mmc", "share_of_atoms": 0.222, "formation_energy_eV_per_atom": -0.815, "structure_is_from": "the Materials Project"}, {"formula": "CsGa3", "space_group": "I-4m2", "share_of_atoms": 0.037, "formation_energy_eV_per_atom": -0.247, "structure_is_from": "the Materials Project"}], "energy_above_that_mixture_meV_per_atom": -42}, "structure": {"cell": {"a": 6.477, "b": 16.477, "c": 6.437}, "sites": [["Cs", "8j", 0.2302, 0.1734, 0], ["Li", "4a", 0, 0, 0.25], ["Ga", "4b", 0.5, 0, 0.25], ["As", "8j", 0.2219, 0.4192, 0]], "relaxed_in": "r²SCAN+rVV10", "before_relaxation": {"source": "a calculated one, made by putting other elements into a structure from the Materials Project or the Crystallography Open Database and relaxing it with the learned potential PET-OMat", "space_group": "Ibam", "cell": {"a": 6.577, "b": 16.908, "c": 6.587}, "sites": [["Cs", "8j", 0.2312, 0.1682, 0], ["Li", "4a", 0, 0, 0.25], ["Ga", "4b", 0.5, 0, 0.25], ["As", "8j", 0.2207, 0.42, 0]]}}, "notes_on_the_results": {"notes": ["Through its 4 As, Li shares edges with 2 Li and 2 Ga, and corners with 4 Ga. Through its 4 As, Ga shares edges with 2 Li and 2 Ga, and corners with 4 Li. That count leaves out Cs.", "The strongest bonds, judged by their lengths, form a three-dimensional network, which would be layers without the Cs–As bonds of 4.05 Å or more.", "The formation energy is relative to bcc Cs, bcc Li, α-Ga and grey As.", "The relaxed crystal is itself among the listed phases, one from OQMD.", "No moments survive from a start with parallel spins.", "The band gap is indirect, from the zone-boundary point k = (0, 1, 0) to Γ. The least direct gap lies at Γ. Here k is in the reciprocal axes of the conventional cell."], "on_the_method": {"known_error": "On compounds with a large volume per atom in our tests, it missed measured formation enthalpies by 0.06 eV per atom and volumes by 1.7% on average. Its competing phases and elements may have used any of our builds. Put on one zero, their energies agreed within 0.13 meV per atom in nine of ten, but about one magnetic run in fifty ended in another state."}}, "run_times": {"relaxation_and_ground_state": ["The learned potential PET-MAD, first guess at the structure, which DFT may not use (12 atoms): 17 s on 4 vCPUs (Intel Xeon).", "r²SCAN+rVV10 single point, 2 runs (12 atoms): 13 s (120 k-points) and 14 s (32 k-points, spin-polarised) on 4 vCPUs.", "r²SCAN+rVV10 relaxation (12 atoms, 32 k-points, 5 steps): 11 s on 16 vCPUs (AMD EPYC).", "r²SCAN+rVV10 single point with band energies (12 atoms, 32 k-points, bands at 60 k-points): 8 s on 16 vCPUs (AMD EPYC).", "r²SCAN+rVV10 single point with band energies (12 atoms, 32 k-points, bands at 26 k-points): 17 s on 4 vCPUs (Intel Xeon).", "Together these used 9.1 vCPU-minutes."]}}